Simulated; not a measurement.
{"formula": "Sr5P8", "space_group": "C2/m", "property": "point defect", "of": {"defect": "C on P's site", "site": ["P", "4i", 0.2891, 0, 0.7391]}, "method": {"name": "HSE06 supercell at one k-point, with the atoms held where r²SCAN+rVV10 left them after a search in PBEsol, and corrected for its size", "program": "VASP 6.6.1, with our DFT code for the band gap and the permittivities, and pydefect 0.10.1 for the correction"}, "notes": ["Charges from +3 to −1 were calculated, in a supercell of 52 atoms whose images lie 11.4 Å apart. There, at one mean-value k-point, away from Γ, VASP relaxed 18 defect structures with PBEsol, and then, with r²SCAN+rVV10, the best at each charge that the defect held. A relaxation stops, often at its first step in the second functional, once it is predicted to gain under 4 meV more in the first or 8 meV in the second, and that gain is counted. One that runs out of steps may have up to 50 meV left. The size correction (after Kumagai and Oba) uses a static permittivity of 14 to 23 by axis. Of three sites it is on the one that is lowest at a charge of −1, by 0.02 and 0.09 eV in PBEsol. Its other charges were started only there, and on another site its levels may differ.", "Only the nearest neighbours are listed, so longer bonds may be left out.", "The remaining notes are on the crystal's structure and ground state.", "The gap in r²SCAN+rVV10 is typically 20 to 30% too narrow, by our tests."], "caution": "Some of these results are doubtful; see the notes after them.", "structure": {"cell": {"a": 7.219, "b": 12.406, "c": 7.826, "beta": 108.19}, "sites": [["Sr", "2a", 0, 0, 0], ["Sr", "4g", 0, 0.3234, 0], ["Sr", "4h", 0, 0.1651, 0.5], ["P", "4i", 0.2891, 0, 0.7391], ["P", "4i", 0.4481, 0, 0.3393], ["P", "8j", 0.2245, 0.3527, 0.7352]], "relaxed_in": "r²SCAN+rVV10", "starting_structure": "a calculated one, made by putting other elements into a structure from the Materials Project or the Crystallography Open Database and relaxing it with the learned potential PET-OMat"}, "values": {"host_band_gap_eV": 1.87, "stable_charges": [2, 1, 0, -1], "transition_levels": [{"charges": "+2/+1", "above_valence_band_eV": 0.03, "below_conduction_band_eV": 1.84}, {"charges": "+1/0", "above_valence_band_eV": 0.33, "below_conduction_band_eV": 1.54}, {"charges": "0/-1", "above_valence_band_eV": 0.7, "below_conduction_band_eV": 1.17}]}, "ground_state": {"method": "r²SCAN+rVV10", "program": "our DFT code", "energy_above_hull_meV_per_atom": 5, "magnetic_order": "none"}, "notes_on_the_results": {"notes": ["VASP then ran HSE06 on five of the defect's structures and on the perfect cell, with the atoms held. Those are the states that were stable in r²SCAN or might become so, and the hybrid hasn't tested any other charge. The valence-band top is the perfect cell's highest level, moved by r²SCAN's step from its k-point to the true top, and the gap of 1.9 eV is HSE06's by our DFT code.", "As the Fermi level rises through the gap, the defect's charge goes from +2 to +1, then 0, then −1. (+2/+1) lies 0.03 eV above the valence-band top and 1.84 eV below the conduction-band bottom. (+1/0) lies 0.33 eV above the valence-band top and 1.54 eV below the conduction-band bottom. (0/−1) lies 0.70 eV above the valence-band top and 1.17 eV below the conduction-band bottom.", "Counting from the valence-band top, the study from r²SCAN+rVV10's energies, in the same gap, has (+2/+1) at 0.06 eV; (+1/0) at 0.48 eV; (0/−1) at 0.61 eV.", "At a charge of −1, it has 1 P at 1.71 Å, where P had 1 P at 2.17 Å. At a charge of 0, with one unpaired electron and 65% of the atoms' spin on one C, it has 1 P at 1.72 Å, where P had 1 P at 2.17 Å, and lies 0.3 Å off the site. At a charge of +1, it has 1 P at 1.67 Å, where P had 1 P at 2.17 Å. At a charge of +2, with one unpaired electron and 67% of the atoms' spin on one C, it has 1 P at 1.69 Å, where P had 1 P at 2.17 Å, and lies 0.3 Å off the site.", "That near the valence-band top, and at so high a charge, (+2/+1) may not lie in the gap at all, given the error of the correction for the cell's size."], "on_the_method": {"known_error": "Only two deep acceptors' levels were checked, which were 0.06 and 0.13 eV deeper than measured."}}, "run_times": {"this_property": ["Our DFT code, r²SCAN single point, 2 runs (13 atoms): 5 s (30 k-points) and 23 s (120 k-points) on 4 vCPUs (AMD EPYC).", "Our DFT code, r²SCAN single point with band energies, 2 runs (13 atoms, 30 k-points): 6 s (bands at 46 k-points) and 10 s (bands at 78 k-points) on 16 vCPUs (AMD EPYC).", "Our DFT code, r²SCAN single point with band energies, 2 runs (13 atoms, 30 k-points): 13 s (bands at 10 k-points) and 14 s (bands at 30 k-points) on 4 vCPUs (AMD EPYC).", "Our DFT code, HSE06 single point with band energies (13 atoms, 48 k-points, bands at 6 k-points): 2.8 min on 16 vCPUs (AMD EPYC).", "Our DFT code, r²SCAN single point with band energies (13 atoms, 63 k-points, bands at 4 k-points): 12 s on 4 vCPUs (Intel Xeon).", "Our DFT code, r²SCAN DFPT Γ-point phonons, permittivity and Born charges with their ground state (13 atoms, 84 k-points, further k-points of its own for the field's response): 74 s on 16 vCPUs (AMD EPYC).", "pydefect, finite-size charge corrections, 40 runs: 2 to 4 s each on 4 vCPUs, summing to 1.7 min.", "Its runs, timed or not, include those on the perfect crystal, and the semilocal search for the defect's structures."]}}